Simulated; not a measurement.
{"formula": "Al2Mo3O12", "space_group": "Pbcn", "property": "Raman spectrum", "method": {"name": "harmonic modes at Γ, from force constants, Born charges and Raman tensors by perturbation theory in r²SCAN, with Placzek's formula for a powder's areas at 532 nm and 300 K, off resonance", "program": "The DFT code, with our own scripts for the modes, their symmetries and their areas", "known_error": "In our tests on 40 insulators, half of 110 measured Raman lines were met within 1.4%, and nine in ten within 7%; the line of largest area was the one that is measured strongest in 8 of 10 crystals (whose spectra we took from memory), and no efficiency was set against a measured one."}, "notes": ["Strongest means of largest area. Widths aren't calculated, and a narrow line may stand taller.", "Only a few kinds of bond are examined in naming a mode's motion, so it may also stretch others.", "The remaining notes are on the crystal's structure and ground state.", "In a wide-gap oxide of Ti, V, Nb, Ta, Mo or W, the gap in r²SCAN is typically 0 to 15% below the measured edge of absorption, by our tests."], "caution": "Some of these results are doubtful; see the notes after them.", "structure": {"cell": {"a": 12.541, "b": 9.048, "c": 9.13}, "sites": [["Al", "8d", 0.1195, 0.2502, 0.0356], ["Mo", "4c", 0, 0.5242, 0.25], ["Mo", "8d", 0.1452, 0.1019, 0.3799], ["O", "8d", 0.0208, 0.1796, 0.4239], ["O", "8d", 0.0628, 0.3652, 0.8825], ["O", "8d", 0.0965, 0.4102, 0.1667], ["O", "8d", 0.1401, 0.0906, 0.9069], ["O", "8d", 0.1722, 0.1365, 0.1935], ["O", "8d", 0.2439, 0.1802, 0.4929]], "relaxed_in": "r²SCAN", "starting_structure": "a calculated one from the Materials Project"}, "values": {"lines_allowed_by_symmetry": 102, "strongest_line_cm-1": 1023, "strongest_line_percent_of_area": 41, "strongest_line_efficiency_1e-9_per_cm_per_sr": 260, "total_efficiency_1e-9_per_cm_per_sr": 630, "lines": [{"frequency_cm-1": 15, "symmetry": "B1g", "area_percent_of_strongest": null, "kinetic_energy_and_motion": "O 92%"}, {"frequency_cm-1": 58, "symmetry": "B3g", "area_percent_of_strongest": "<1", "kinetic_energy_and_motion": "O 73%, Mo 26%"}, {"frequency_cm-1": 67, "symmetry": "Ag", "area_percent_of_strongest": 5, "kinetic_energy_and_motion": "O 57%, Mo 42%"}, {"frequency_cm-1": 80, "symmetry": "B3g", "area_percent_of_strongest": "<1", "kinetic_energy_and_motion": "O 58%, Mo 35%"}, {"frequency_cm-1": 84, "symmetry": "B2g", "area_percent_of_strongest": "<1", "kinetic_energy_and_motion": "O 59%, Mo 39%"}, {"frequency_cm-1": 87, "symmetry": "B1g", "area_percent_of_strongest": "<1", "kinetic_energy_and_motion": "O 60%, Mo 36%"}, {"frequency_cm-1": 93, "symmetry": "B3g", "area_percent_of_strongest": "<1", "kinetic_energy_and_motion": "O 84%"}, {"frequency_cm-1": 94, "symmetry": "B2g", "area_percent_of_strongest": "<1", "kinetic_energy_and_motion": "O 95%"}, {"frequency_cm-1": 95, "symmetry": "B1g", "area_percent_of_strongest": "<1", "kinetic_energy_and_motion": "O 81%, Mo 16%"}, {"frequency_cm-1": 106, "symmetry": "Ag", "area_percent_of_strongest": 2, "kinetic_energy_and_motion": "O 59%, Mo 38%"}, {"frequency_cm-1": 112, "symmetry": "B3g", "area_percent_of_strongest": "<1", "kinetic_energy_and_motion": "Mo 45%, O 45%"}, {"frequency_cm-1": 114, "symmetry": "B2g", "area_percent_of_strongest": "<1", "kinetic_energy_and_motion": "O 82%, Mo 16%"}, {"frequency_cm-1": 116, "symmetry": "B3g", "area_percent_of_strongest": "<1", "kinetic_energy_and_motion": "O 48%, Mo 48%"}, {"frequency_cm-1": 127, "symmetry": "Ag", "area_percent_of_strongest": 1, "kinetic_energy_and_motion": "O 70%, Mo 19%"}, {"frequency_cm-1": 127, "symmetry": "B1g", "area_percent_of_strongest": "<1", "kinetic_energy_and_motion": "Mo 53%, O 44%"}, {"frequency_cm-1": 140, "symmetry": "Ag", "area_percent_of_strongest": 3, "kinetic_energy_and_motion": "O 59%, Mo 35%"}, {"frequency_cm-1": 144, "symmetry": "B2g", "area_percent_of_strongest": "<1", "kinetic_energy_and_motion": "Mo 57%, O 43%"}, {"frequency_cm-1": 149, "symmetry": "B1g", "area_percent_of_strongest": "<1", "kinetic_energy_and_motion": "O 68%, Mo 28%"}, {"frequency_cm-1": 154, "symmetry": "B3g", "area_percent_of_strongest": "<1", "kinetic_energy_and_motion": "Mo 52%, O 41%"}, {"frequency_cm-1": 159, "symmetry": "Ag", "area_percent_of_strongest": "<1", "kinetic_energy_and_motion": "Mo 55%, O 34%"}, {"frequency_cm-1": 163, "symmetry": "B1g", "area_percent_of_strongest": "<1", "kinetic_energy_and_motion": "Mo 56%, O 32%"}, {"frequency_cm-1": 164, "symmetry": "B2g", "area_percent_of_strongest": "<1", "kinetic_energy_and_motion": "Mo 64%, O 24%"}, {"frequency_cm-1": 173, "symmetry": "B1g", "area_percent_of_strongest": "<1", "kinetic_energy_and_motion": "O 51%, Mo 41%"}, {"frequency_cm-1": 176, "symmetry": "Ag", "area_percent_of_strongest": "<1", "kinetic_energy_and_motion": "O 58%, Mo 36%"}, {"frequency_cm-1": 182, "symmetry": "B1g", "area_percent_of_strongest": "<1", "kinetic_energy_and_motion": "O 53%, Mo 45%"}, {"frequency_cm-1": 189, "symmetry": "B2g", "area_percent_of_strongest": "<1", "kinetic_energy_and_motion": "O 77%, Mo 22%"}, {"frequency_cm-1": 192, "symmetry": "B3g", "area_percent_of_strongest": "<1", "kinetic_energy_and_motion": "O 66%, Mo 33%"}, {"frequency_cm-1": 212, "symmetry": "B2g", "area_percent_of_strongest": "<1", "kinetic_energy_and_motion": "Mo 51%, O 45%"}, {"frequency_cm-1": 215, "symmetry": "Ag", "area_percent_of_strongest": 1, "kinetic_energy_and_motion": "O 77%, Mo 23%"}, {"frequency_cm-1": 216, "symmetry": "B3g", "area_percent_of_strongest": "<1", "kinetic_energy_and_motion": "O 78%, Mo 17%"}, {"frequency_cm-1": 222, "symmetry": "B1g", "area_percent_of_strongest": "<1", "kinetic_energy_and_motion": "O 59%, Mo 38%"}, {"frequency_cm-1": 235, "symmetry": "B3g", "area_percent_of_strongest": "<1", "kinetic_energy_and_motion": "O 53%, Mo 44%"}, {"frequency_cm-1": 244, "symmetry": "B2g", "area_percent_of_strongest": "<1", "kinetic_energy_and_motion": "O 77%, Mo 20%"}, {"frequency_cm-1": 247, "symmetry": "B3g", "area_percent_of_strongest": 1, "kinetic_energy_and_motion": "O 86%"}, {"frequency_cm-1": 247, "symmetry": "Ag", "area_percent_of_strongest": "<1", "kinetic_energy_and_motion": "O 86%"}, {"frequency_cm-1": 272, "symmetry": "B1g", "area_percent_of_strongest": "<1", "kinetic_energy_and_motion": "O 94%"}, {"frequency_cm-1": 278, "symmetry": "B2g", "area_percent_of_strongest": "<1", "kinetic_energy_and_motion": "O 70%, Al 20%"}, {"frequency_cm-1": 285, "symmetry": "Ag", "area_percent_of_strongest": "<1", "kinetic_energy_and_motion": "O 81%, Mo 15%"}, {"frequency_cm-1": 289, "symmetry": "B2g", "area_percent_of_strongest": "<1", "kinetic_energy_and_motion": "O 79%, Al 18%"}, {"frequency_cm-1": 294, "symmetry": "B3g", "area_percent_of_strongest": "<1", "kinetic_energy_and_motion": "O 82%"}, {"frequency_cm-1": 300, "symmetry": "B1g", "area_percent_of_strongest": "<1", "kinetic_energy_and_motion": "O 79%"}, {"frequency_cm-1": 303, "symmetry": "Ag", "area_percent_of_strongest": 1, "kinetic_energy_and_motion": "O 78%"}, {"frequency_cm-1": 307, "symmetry": "Ag", "area_percent_of_strongest": "<1", "kinetic_energy_and_motion": "O 88%"}, {"frequency_cm-1": 308, "symmetry": "B1g", "area_percent_of_strongest": "<1", "kinetic_energy_and_motion": "O 78%, Mo 20%"}, {"frequency_cm-1": 320, "symmetry": "B3g", "area_percent_of_strongest": "<1", "kinetic_energy_and_motion": "O 74%"}, {"frequency_cm-1": 321, "symmetry": "B2g", "area_percent_of_strongest": "<1", "kinetic_energy_and_motion": "O 83%"}, {"frequency_cm-1": 324, "symmetry": "B3g", "area_percent_of_strongest": 2, "kinetic_energy_and_motion": "O 81%"}, {"frequency_cm-1": 329, "symmetry": "Ag", "area_percent_of_strongest": 7, "kinetic_energy_and_motion": "O 88%"}, {"frequency_cm-1": 330, "symmetry": "B1g", "area_percent_of_strongest": 1, "kinetic_energy_and_motion": "O 65%, Al 32%"}, {"frequency_cm-1": 343, "symmetry": "B3g", "area_percent_of_strongest": "<1", "kinetic_energy_and_motion": "O 79%, Mo 16%"}, {"frequency_cm-1": 355, "symmetry": "B1g", "area_percent_of_strongest": 3, "kinetic_energy_and_motion": "O 78%"}, {"frequency_cm-1": 356, "symmetry": "B2g", "area_percent_of_strongest": 3, "kinetic_energy_and_motion": "O 83%"}, {"frequency_cm-1": 357, "symmetry": "B1g", "area_percent_of_strongest": 2, "kinetic_energy_and_motion": "O 80%"}, {"frequency_cm-1": 362, "symmetry": "B2g", "area_percent_of_strongest": 3, "kinetic_energy_and_motion": "O 89%"}, {"frequency_cm-1": 364, "symmetry": "B3g", "area_percent_of_strongest": "<1", "kinetic_energy_and_motion": "O 74%, Al 22%"}, {"frequency_cm-1": 368, "symmetry": "Ag", "area_percent_of_strongest": 7, "kinetic_energy_and_motion": "O 85%"}, {"frequency_cm-1": 370, "symmetry": "B2g", "area_percent_of_strongest": 1, "kinetic_energy_and_motion": "O 93%"}, {"frequency_cm-1": 372, "symmetry": "B1g", "area_percent_of_strongest": 8, "kinetic_energy_and_motion": "O 91%"}, {"frequency_cm-1": 376, "symmetry": "B3g", "area_percent_of_strongest": 7, "kinetic_energy_and_motion": "O 77%"}, {"frequency_cm-1": 380, "symmetry": "Ag", "area_percent_of_strongest": 12, "kinetic_energy_and_motion": "O 92%"}, {"frequency_cm-1": 387, "symmetry": "Ag", "area_percent_of_strongest": 7, "kinetic_energy_and_motion": "O 83%"}, {"frequency_cm-1": 388, "symmetry": "B2g", "area_percent_of_strongest": 5, "kinetic_energy_and_motion": "O 89%"}, {"frequency_cm-1": 394, "symmetry": "B2g", "area_percent_of_strongest": 2, "kinetic_energy_and_motion": "O 94%"}, {"frequency_cm-1": 395, "symmetry": "Ag", "area_percent_of_strongest": 1, "kinetic_energy_and_motion": "O 87%"}, {"frequency_cm-1": 395, "symmetry": "B3g", "area_percent_of_strongest": 6, "kinetic_energy_and_motion": "O 88%"}, {"frequency_cm-1": 396, "symmetry": "B1g", "area_percent_of_strongest": 2, "kinetic_energy_and_motion": "O 82%"}, {"frequency_cm-1": 427, "symmetry": "B3g", "area_percent_of_strongest": 1, "kinetic_energy_and_motion": "Al 71%, O 21%; stretches Al–O"}, {"frequency_cm-1": 439, "symmetry": "Ag", "area_percent_of_strongest": 3, "kinetic_energy_and_motion": "Al 66%, O 23%; stretches Al–O"}, {"frequency_cm-1": 439, "symmetry": "B3g", "area_percent_of_strongest": "<1", "kinetic_energy_and_motion": "Al 63%, O 32%; stretches Al–O"}, {"frequency_cm-1": 443, "symmetry": "B1g", "area_percent_of_strongest": 2, "kinetic_energy_and_motion": "Al 62%, O 32%; stretches Al–O"}, {"frequency_cm-1": 444, "symmetry": "Ag", "area_percent_of_strongest": 2, "kinetic_energy_and_motion": "Al 55%, O 41%; stretches Al–O"}, {"frequency_cm-1": 447, "symmetry": "B2g", "area_percent_of_strongest": 2, "kinetic_energy_and_motion": "Al 61%, O 34%; stretches Al–O"}, {"frequency_cm-1": 459, "symmetry": "B1g", "area_percent_of_strongest": "<1", "kinetic_energy_and_motion": "Al 59%, O 33%; stretches Al–O"}, {"frequency_cm-1": 467, "symmetry": "B1g", "area_percent_of_strongest": "<1", "kinetic_energy_and_motion": "Al 56%, O 40%; stretches Al–O"}, {"frequency_cm-1": 470, "symmetry": "Ag", "area_percent_of_strongest": 1, "kinetic_energy_and_motion": "Al 69%, O 29%; stretches Al–O"}, {"frequency_cm-1": 474, "symmetry": "B2g", "area_percent_of_strongest": 1, "kinetic_energy_and_motion": "Al 63%, O 30%; stretches Al–O"}, {"frequency_cm-1": 483, "symmetry": "B3g", "area_percent_of_strongest": "<1", "kinetic_energy_and_motion": "O 48%, Al 45%; stretches Al–O"}, {"frequency_cm-1": 512, "symmetry": "B2g", "area_percent_of_strongest": "<1", "kinetic_energy_and_motion": "Al 67%, O 31%; stretches Al–O"}, {"frequency_cm-1": 830, "symmetry": "B3g", "area_percent_of_strongest": 2, "kinetic_energy_and_motion": "O 80%, Mo 20%; stretches Mo–O"}, {"frequency_cm-1": 832, "symmetry": "Ag", "area_percent_of_strongest": 3, "kinetic_energy_and_motion": "O 81%, Mo 19%; stretches Mo–O"}, {"frequency_cm-1": 834, "symmetry": "B2g", "area_percent_of_strongest": "<1", "kinetic_energy_and_motion": "O 81%, Mo 19%; stretches Mo–O"}, {"frequency_cm-1": 838, "symmetry": "B1g", "area_percent_of_strongest": 2, "kinetic_energy_and_motion": "O 80%, Mo 20%; stretches Mo–O"}, {"frequency_cm-1": 846, "symmetry": "Ag", "area_percent_of_strongest": 3, "kinetic_energy_and_motion": "O 81%, Mo 19%; stretches Mo–O"}, {"frequency_cm-1": 861, "symmetry": "B1g", "area_percent_of_strongest": "<1", "kinetic_energy_and_motion": "O 81%, Mo 19%; stretches Mo–O"}, {"frequency_cm-1": 880, "symmetry": "B2g", "area_percent_of_strongest": "<1", "kinetic_energy_and_motion": "O 82%, Mo 18%; stretches Mo–O"}, {"frequency_cm-1": 883, "symmetry": "B3g", "area_percent_of_strongest": "<1", "kinetic_energy_and_motion": "O 83%, Mo 17%; stretches Mo–O"}, {"frequency_cm-1": 888, "symmetry": "B1g", "area_percent_of_strongest": "<1", "kinetic_energy_and_motion": "O 83%, Mo 17%; stretches Mo–O"}, {"frequency_cm-1": 895, "symmetry": "Ag", "area_percent_of_strongest": 2, "kinetic_energy_and_motion": "O 83%, Mo 17%; stretches Mo–O"}, {"frequency_cm-1": 898, "symmetry": "B2g", "area_percent_of_strongest": "<1", "kinetic_energy_and_motion": "O 82%, Mo 17%; stretches Mo–O"}, {"frequency_cm-1": 899, "symmetry": "B3g", "area_percent_of_strongest": "<1", "kinetic_energy_and_motion": "O 83%, Mo 17%; stretches Mo–O"}, {"frequency_cm-1": 904, "symmetry": "B1g", "area_percent_of_strongest": "<1", "kinetic_energy_and_motion": "O 82%, Mo 18%; stretches Mo–O"}, {"frequency_cm-1": 913, "symmetry": "Ag", "area_percent_of_strongest": 2, "kinetic_energy_and_motion": "O 83%, Mo 17%; stretches Mo–O"}, {"frequency_cm-1": 914, "symmetry": "B3g", "area_percent_of_strongest": "<1", "kinetic_energy_and_motion": "O 83%, Mo 17%; stretches Mo–O"}, {"frequency_cm-1": 977, "symmetry": "B3g", "area_percent_of_strongest": 1, "kinetic_energy_and_motion": "O 94%; stretches Mo–O"}, {"frequency_cm-1": 987, "symmetry": "B2g", "area_percent_of_strongest": 3, "kinetic_energy_and_motion": "O 89%; stretches Mo–O and Al–O"}, {"frequency_cm-1": 1002, "symmetry": "B1g", "area_percent_of_strongest": "<1", "kinetic_energy_and_motion": "O 98%; stretches Mo–O and Al–O"}, {"frequency_cm-1": 1002, "symmetry": "Ag", "area_percent_of_strongest": 4, "kinetic_energy_and_motion": "O 98%; stretches Mo–O and Al–O"}, {"frequency_cm-1": 1008, "symmetry": "B2g", "area_percent_of_strongest": "<1", "kinetic_energy_and_motion": "O 97%; stretches Mo–O and Al–O"}, {"frequency_cm-1": 1023, "symmetry": "Ag", "area_percent_of_strongest": 100, "kinetic_energy_and_motion": "O 100%; stretches Mo–O and Al–O"}, {"frequency_cm-1": 1027, "symmetry": "B2g", "area_percent_of_strongest": 1, "kinetic_energy_and_motion": "O 94%; stretches Mo–O and Al–O"}, {"frequency_cm-1": 1034, "symmetry": "B1g", "area_percent_of_strongest": "<1", "kinetic_energy_and_motion": "O 87%; stretches Mo–O"}, {"frequency_cm-1": 1035, "symmetry": "B3g", "area_percent_of_strongest": "<1", "kinetic_energy_and_motion": "O 90%; stretches Mo–O"}], "optical_modes_by_where_symmetry_allows_them": {"Raman": "25Ag + 26B1g + 25B2g + 26B3g", "infrared": "25B1u + 24B2u + 25B3u", "neither Raman nor infrared": "25Au"}, "mean_electronic_permittivity": 3.04}, "ground_state": {"method": "r²SCAN", "program": "dft", "energy_above_hull_meV_per_atom": 0, "magnetic_order": "none"}, "notes_on_the_results": {"notes": ["Its lines under 50 cm⁻¹ aren't counted among the strongest, in the shares or in the efficiencies. They lie close to the laser's own line, and their areas go nearly as the inverse square of an unsure frequency. As calculated, and in percent of the strongest line above 50 cm⁻¹, the area is 2 at 15 cm⁻¹.", "In the vibration at 1023 cm⁻¹, with the largest move of an atom taken as 0.1 Å, the first-order changes of length include +0.05 to +0.10 Å for Mo–O (1.76 Å long) and −0.10 to −0.04 Å for Al–O (1.87 to 1.91 Å long, and changing most at 1.88).", "For the three strongest lines above 50 cm⁻¹, the sites with at least 15% of the kinetic energy are: O2 (31%), O3 (18%) and O6 (15%) in the Ag line at 1023 cm⁻¹; O3 (32%), O2 (28%) and O4 (17%) in the Ag line at 380 cm⁻¹; O4 (36%) and O1 (29%) in the B1g line at 372 cm⁻¹. An element's sites are numbered in the structure's order.", "The lowest frequency is too near zero to tell whether the crystal would distort, since for such a vibration a real one under 20 cm⁻¹ can't be told from an imaginary one.", "In its harmonic spectrum, by frozen waves, a mode at Γ or on the zone's boundary is too soft, beside the calculation's noise, to be sure of its frequency or that it's real."]}, "run_times": {"this_property": ["r²SCAN DFPT Γ-point phonons, permittivity and Born charges with their ground state (68 atoms, 8 k-points, further k-points of its own for the field's response): 5.5 min on 16 vCPUs (AMD EPYC).", "r²SCAN DFPT Raman tensors and χ⁽²⁾ with their ground state (68 atoms, 2×2×2 k-mesh, further k-points of its own for the field's response): 2.9 min on 16 vCPUs (AMD EPYC 9R45).", "Together these used 2.3 vCPU-hours."]}}